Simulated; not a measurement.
{"formula": "RbSb(AsO4)2", "space_group": "P-3", "property": "Mössbauer parameters", "of": {"nucleus": "121Sb"}, "method": {"name": "r²SCAN", "program": "dft", "known_error": "In our tests its isomer shifts missed 16 measured ones by 0.5 mm/s on average, and its quadrupole couplings missed 83 measured ones of various elements, three of them Sb's, by 10% in the median."}, "notes": ["The parameters are for atoms at rest. Velocities are for the γ ray of 37.13 keV. The coupling is eQVzz, for the ground level's tabulated quadrupole moment Q of −543 mb (Stone, IAEA, INDC(NDS)-0833, 2021).", "The isomer shift is against InSb, from the density at the nucleus by a straight line that is fitted to the measured shifts of 16 sites. In our tests that line put InSb itself at +0.47 mm/s, and not at zero. How well it ranks similar crystals hasn't been tested.", "Spin–orbit coupling is left out, which can move the gradients at and beside Sb. In our tests it moved some heavy elements' by next to nothing, and Bi's in Bi₂Se₃ by over half.", "The remaining notes are on the crystal's structure and ground state.", "The gap in r²SCAN is typically 20 to 30% too narrow, by our tests."], "structure": {"cell": {"a": 4.961, "c": 9.05}, "sites": [["Rb", "1a", 0, 0, 0], ["Sb", "1b", 0, 0, 0.5], ["As", "2d", "1/3", "2/3", 0.3007], ["O", "2d", "1/3", "2/3", 0.121], ["O", "6g", 0.0274, 0.3317, 0.3702]], "relaxed_in": "r²SCAN", "starting_structure": "a calculated one, made by putting other elements into a structure from the Materials Project or the Crystallography Open Database and relaxing it with the learned potential PET-OMat"}, "values": {"sites": {"Sb": {"isomer_shift_mm_per_s": 8.78, "quadrupole_coupling_mm_per_s": 0.61, "Vzz_1e21_V_per_m2": -1.4, "asymmetry": 0, "Vzz_axis": "along c"}}}, "ground_state": {"method": "r²SCAN", "program": "dft", "energy_above_hull_meV_per_atom": 0, "magnetic_order": "none"}, "notes_on_the_results": {"notes": ["By Löwdin's projections, Sb's valence shell holds 0.95 s and 1.69 p electrons, of which the p orbital along the axis of Vzz holds 0.57 electrons, and the two across it 0.56 each on average. These counts move charge from anions to cations, so they compare only between sites with like neighbours, and to about 0.03 electron. In our tests an imbalance of under 0.2 electron followed the gradient poorly. In a few test crystals an s electron was worth about −19 mm/s of shift, and a p electron +1."]}, "run_times": {"this_property": ["r²SCAN single point with electric field gradients (12 atoms, 243 k-points): 14 s on 4 vCPUs (Intel Xeon).", "r²SCAN single point (12 atoms, 243 k-points): 11 s on 4 vCPUs (AMD EPYC).", "Together these used 1.7 vCPU-minutes."]}}